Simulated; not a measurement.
{"formula": "Cs2SrV4O12", "space_group": "P4/mmm", "property": "Seebeck coefficient against doping and temperature", "of": {"carriers": "electrons"}, "method": {"name": "Boltzmann equation at a constant relaxation time, on r²SCAN's bands with spin–orbit coupling", "program": "The DFT code and BoltzTraP2 26.3.1", "known_error": "In our only tests with gaps over 1 eV in r²SCAN, on three oxides and TiCoSb, whose gaps reach 2.2 eV, it fell short of all 14 measured coefficients, typically by a third."}, "notes": ["BoltzTraP2 interpolated the bands from 24 k-points that symmetry leaves distinct, and misses further points near the edges by about 2 meV.", "Each mass is that of one parabolic band with as many electrons and the same conductivity or Seebeck coefficient.", "The values without an axis are for grains of all orientations side by side.", "While one sign of carrier conducts, the coefficient depends on how the relaxation time changes with energy, and not on its length. The second set of values has scattering in proportion to the density of states, which in doped crystals missed measurements by more, nearly always falling short, and sometimes had the wrong sign.", "Doping only moves the Fermi level in the static crystal's bands, which is crude at 10²¹ per cm³. Phonon drag and polarons are left out, and whether the crystal can be so doped or so heated isn't calculated.", "The remaining notes are on the crystal's structure and ground state.", "In a chromate or an alkali metal's vanadate, the gap in r²SCAN can be too wide, as four were by 15 to 23% in our tests."], "caution": "Some of these results are doubtful; see the notes after them.", "structure": {"cell": {"a": 7.922, "c": 5.612}, "sites": [["Cs", "2e", 0, 0.5, 0.5], ["Sr", "1b", 0, 0, 0.5], ["V", "4j", 0.2773, 0.2773, 0], ["O", "4n", 0.2371, 0.5, 0], ["O", "8r", 0.1938, 0.1938, 0.2402]], "relaxed_in": "r²SCAN", "starting_structure": "a measured one from the Crystallography Open Database"}, "values": {"net_doping_per_cm3": [1e+18, 1e+19, 1e+20, 1e+21], "seebeck_coefficient_microvolt_per_K": {"300 K": [-608, -411, -225, -91], "600 K": [-724, -526, -331, -152], "900 K": [-778, -580, -382, -190]}, "seebeck_coefficient_with_scattering_by_density_of_states_microvolt_per_K": {"300 K": [-523, -326, -141, -17], "600 K": [-637, -439, -244, -71], "900 K": [-706, -507, -310, -125]}, "seebeck_coefficient_by_axis_microvolt_per_K": {"a": {"300 K": [-595, -398, -211, -76], "600 K": [-704, -506, -311, -132], "900 K": [-761, -563, -366, -176]}, "c": {"300 K": [-634, -437, -251, -112], "600 K": [-752, -554, -358, -176], "900 K": [-796, -598, -400, -205]}}, "conductivity_over_relaxation_time_1e18_per_ohm_m_s": {"300 K": [0.009, 0.09, 0.83, 5.5], "600 K": [0.0052, 0.052, 0.51, 4.0], "900 K": [0.0035, 0.035, 0.34, 2.9]}, "conductivity_over_relaxation_time_by_axis_1e18_per_ohm_m_s": {"a": {"300 K": [0.009, 0.089, 0.81, 4.7], "600 K": [0.0046, 0.045, 0.44, 3.2], "900 K": [0.0028, 0.027, 0.27, 2.2]}, "c": {"300 K": [0.0091, 0.091, 0.88, 7.3], "600 K": [0.0066, 0.066, 0.65, 5.7], "900 K": [0.0049, 0.049, 0.48, 4.4]}}, "fermi_level_above_the_conduction_band_bottom_eV": {"300 K": [-0.12, -0.06, 0.01, 0.1], "600 K": [-0.32, -0.2, -0.08, 0.06], "900 K": [-0.54, -0.36, -0.18, 0.01]}, "conductivity_mass_in_electron_masses": {"300 K": [3.1, 3.1, 3.4, 5.1], "600 K": [5.4, 5.4, 5.6, 7.0], "900 K": [8.1, 8.1, 8.3, 9.6]}, "seebeck_mass_in_electron_masses": {"300 K": [2.4, 2.4, 2.6, 3.2], "600 K": [3.0, 3.0, 3.0, 3.1], "900 K": [3.0, 3.0, 3.0, 2.9]}, "highest_power_factor_over_relaxation_time_1e10_W_per_m_K2_s": {"300 K": 5.1, "600 K": 9.5, "900 K": 11}, "doping_at_that_power_factor_per_cm3": {"300 K": 4e+20, "600 K": 7e+20, "900 K": 1e+21}, "seebeck_coefficient_at_that_power_factor_microvolt_per_K": {"300 K": -136, "600 K": -174, "900 K": -190}, "gap_of_these_bands_eV": 3.03}, "ground_state": {"method": "r²SCAN", "program": "dft", "energy_above_hull_meV_per_atom": 0, "magnetic_order": "none"}, "notes_on_the_results": {"notes": ["The bands have a gap of 3.03 eV, against a gap of 3.03 eV without spin–orbit coupling.", "Within 0.3 eV of their bottom, the conduction bands have minima at M (one valley), at X (2 valleys, 0.15 eV higher) and at M (one valley, 0.25 eV higher). Valleys with a barrier of under 15 meV between them count as one.", "The highest power factor is sought among the dopings of 10¹⁷ to 10²¹ per cm³ that give the coefficient the carriers' own sign, and leave the Fermi level within 0.5 eV of the gap. At 900 K it is still rising at one of those limits."]}, "run_times": {"this_property": ["r²SCAN+SOC single point with band energies, 2 runs (19 atoms, 24 k-points): 18 s (bands at 24 k-points) and 18 s (bands at 20 k-points) on 16 vCPUs (AMD EPYC).", "BoltzTraP2, band interpolation and Boltzmann transport (19 atoms, 18 bands, 24 irreducible k-points): 4 s on 4 vCPUs (AMD EPYC).", "BoltzTraP2, band interpolation and search for valleys (19 atoms, 18 bands, 24 irreducible k-points): 2 s on 4 vCPUs (AMD EPYC).", "Together these used 10 vCPU-minutes."]}}